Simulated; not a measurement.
{"formula": "Hf4ZnSnC2", "space_group": "P-6m2", "property": "electric field gradients and quadrupole couplings", "method": {"name": "r²SCAN", "program": "dft", "known_error": "In our tests on 74 crystals, 83 quadrupole couplings of various elements lay typically 10% from the measured ones, and within 25% four times in five, though small ones can be far off."}, "notes": ["The gradients are for atoms at rest. Vzz is the tensor's principal value of largest size. A coupling is the size of eQVzz/h, for the isotope's tabulated quadrupole moment Q (Stone, IAEA, INDC(NDS)-0833, 2021). A site's number counts its element's sites in the structure's order.", "Spin–orbit coupling is left out, which can move the gradients at and beside Hf and Sn. In our tests it moved some heavy elements' by next to nothing, and Bi's in Bi₂Se₃ by over half."], "caution": "Some of these results are doubtful; see the notes after them.", "values": {"sites": {"Hf1": {"Vzz_1e21_V_per_m2": 10.4, "asymmetry": 0.0, "isotope": "177Hf", "quadrupole_coupling_size_MHz": 845, "highest_NQR_line_MHz": 181}, "Hf2": {"Vzz_1e21_V_per_m2": 11.1, "asymmetry": 0.0, "isotope": "177Hf", "quadrupole_coupling_size_MHz": 905, "highest_NQR_line_MHz": 194}, "Zn": {"Vzz_1e21_V_per_m2": -12.6, "asymmetry": 0.0, "Vzz_axis": "along c", "isotope": "67Zn", "quadrupole_coupling_size_MHz": 37.1, "highest_NQR_line_MHz": 11.1}, "Sn": {"Vzz_1e21_V_per_m2": -29.7, "asymmetry": 0.0}, "C": {"Vzz_1e21_V_per_m2": 0.18, "asymmetry": 0.0}}}, "structure": {"cell": {"a": 3.298, "c": 14.288}, "sites": [["Hf", "2g", 0, 0, 0.3316], ["Hf", "2h", "1/3", "2/3", 0.1584], ["Zn", "1a", 0, 0, 0], ["Sn", "1d", "1/3", "2/3", 0.5], ["C", "2i", "2/3", "1/3", 0.2455]], "relaxed_in": "r²SCAN", "starting_structure": "a calculated one from the Open Quantum Materials Database"}, "ground_state": {"method": "r²SCAN", "program": "dft", "energy_above_hull_meV_per_atom": 52, "magnetic_order": "none"}, "notes_on_the_results": {"notes": ["At Hf1, Hf2, Sn and C, a coarser mesh of k-points may change the gradient by up to a quarter, or by 0.04 × 10²¹ V/m² where it is small."]}, "run_times": {"this_property": ["r²SCAN single point with electric field gradients (8 atoms, 3,750 k-points): 29 s on 16 vCPUs (AMD EPYC).", "r²SCAN single point with electric field gradients (8 atoms, 1,805 k-points): 46 s on 4 vCPUs (AMD EPYC).", "Together these used 11 vCPU-minutes."]}}